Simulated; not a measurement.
{"formula": "Sr2Ir2Al", "space_group": "Immm", "property": "Mössbauer parameters", "of": {"nucleus": "193Ir"}, "method": {"name": "r²SCAN", "program": "dft", "known_error": "These runs use's own PAW data, which differ from the ground state's."}, "notes": ["Spin–orbit coupling is left out, which can move the gradients at and beside Ir. In our tests it moved some heavy elements' by next to nothing, and Bi's in Bi₂Se₃ by over half."], "structure": {"cell": {"a": 4.058, "b": 5.759, "c": 9.727}, "sites": [["Sr", "4i", 0, 0, 0.2985], ["Ir", "4g", 0, 0.2703, 0], ["Al", "2b", 0, 0.5, 0.5]], "relaxed_in": "r²SCAN", "starting_structure": "a calculated one from the Alexandria database"}, "values": {"sites": {"Ir": {"isomer_shift_mm_per_s": 1.43, "quadrupole_splitting_mm_per_s": -4.83, "Vzz_1e21_V_per_m2": -31.0, "asymmetry": 0.27, "Vzz_axis": "along b (towards a neighbouring Ir)"}}}, "ground_state": {"method": "r²SCAN", "program": "dft", "energy_above_hull_meV_per_atom": 57, "magnetic_order": "none"}, "notes_on_the_results": {"notes": ["The parameters are for atoms at rest. Velocities are for the γ ray of 73 keV. The splitting has the sign of eQVzz, for the ground level's tabulated quadrupole moment Q of +751 mb (Stone, IAEA, INDC(NDS)-0833, 2021).", "By Löwdin's projections in the DFT code, Ir's d orbitals hold 8.20 electrons, and dxy + dx²−y² − (dxz + dyz)/2 − dz² is +0.20, with z along the axis of Vzz. These counts move charge from anions to cations, so they compare only between sites with like neighbours, and to about 0.03 electron. A positive imbalance makes Vzz more positive, but uneven p orbitals, which aren't counted, often outweigh it.", "The isomer shift is against Ir metal, from the density at the nucleus by a straight line that is fitted to the measured shifts of 7 sites. So few sites make the known error itself unsure, and five of them are complex ions, which we calculated in salts of our own choice.", "The remaining notes are on the crystal's structure and ground state.", "Spin–orbit coupling takes the ground state's density of states at the Fermi level from 0.37 to 0.47 per eV per atom."]}, "run_times": {"this_property": ["r²SCAN single point with electric field gradients (5 atoms, 3,645 k-points): 56 s on 4 vCPUs (Intel Xeon).", "r²SCAN single point with electric field gradients on a coarser k-mesh as a check (5 atoms, 1,944 k-points): 28 s on 4 vCPUs (Intel Xeon).", "r²SCAN single point (5 atoms, 800 k-points): 26 s on 4 vCPUs (Intel Xeon).", "Together these used 7.3 vCPU-minutes."]}}